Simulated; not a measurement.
{"film": "amorphous In–Zn oxide (In:Zn = 2:1)", "defect": "one added H", "method": "Plane-wave PAW DFT in VASP 6.6.1, with the potentials In_d, Ga_d_GW, Zn, O and H, at 450 eV, in a periodic amorphous cell of about 72 metal atoms, made self-consistent at the one k-point (¼, ¼, ¼). Each run begins with a rough one in PBEsol, which in a charged cell gives a BRMIX warning, as it starts from neutral atoms. Every run is a single point at a structure that r²SCAN relaxed in our DFT code, in a cell that a learned potential had quenched. A defect's structure is a minimum from a search about one site. It needn't be the lowest there, nor its charge the stable one. The cell has one defect for about 100 O, and a uniform background cancels any charge. Its O are matched to the perfect film's by the least movement, which also names any vacant site, and a distance from the defect is from the nearest of that site and its H. The O K edge is the absorption of X-rays by one O's 1s electron, in the dipole approximation, as the mean of three polarisations. The cell is made self-consistent, without spin, with a whole 1s electron or half of one taken from that O and from the cell, in the meta-GGA r²SCAN or LAK. With that density held, the empty levels are found at four special k-points. A line's energy is its level, plus the cost in total energy of the whole hole in the same functional, plus one constant for each method, which puts crystalline ZnO's highest peak at 537.6 eV, the median of seven published spectra, which span 1.1 eV. Lines are Gaussians, 1 eV wide at half height, and there are no vibrations or excitations of a second electron. Everything is for 528 to 548 eV. The edge is where the cross-section first reaches 0.25 Mb, the mean energy is weighted by it, and a peak is a maximum that stands out by 3% of the highest. An initial-state shift is the depth of r²SCAN's 1s level with no hole, less the mean in the perfect cell. For that, the levels of the half of the atoms that lie furthest from the defect are aligned with the perfect cell's. The O is the hydroxyl's, or at a vacancy the one within 4 Å whose level the vacancy changes most, up or down. It's compared with the O at the same site of the perfect film. A film's spectrum would be the mean over all its O. The initial-state shifts aren't corrected for the charged defect's periodic images or background. In, Ga and Zn count as bonded to O within 2.65, 2.35 and 2.5 Å, and to H within 2.45, 2.2 and 2.25, and H to O within 1.3.", "film's_making": "The film is modelled by 8 cubic, periodic and stoichiometric cells of 168 atoms, with no surface and no hydrogen of their own. A learned potential cooled each from a melt, at 30 K/ps from 1,900 to 700 K, at no pressure. Most compositions were cooled more slowly, but those like this one then tend to crystallise. r²SCAN relaxed the cells to zero pressure, though a cube keeps a shear stress of about 1 GPa, and aged them: it put a vacancy (neutral, and +2) or a proton at each O, or a hydride beside each metal atom, relaxed, undid that and relaxed again, and kept any form that was over 0.04 eV lower with no O–O or metal–metal bond. A wider search can still find lower ones. A sputtered or ALD film isn't made so, and its structure may differ.", "known_errors": "At three sites in r²SCAN with a whole hole, a 3×3×3 mesh in place of the four k-points changed the cross-section by 1% on average, and moved the edge and peaks by at most 0.1 eV, though a faint peak can come or go. No larger cell was tried, and no second code has repeated a spectrum.", "lab_check": "Six measured peaks of crystalline β-Ga₂O₃, In₂O₃ and Mg(OH)₂ were compared with our nearest ones. On the scale that we had fixed beforehand, from the highest peaks of ZnO and MgO, r²SCAN's with a whole hole were 1.0 eV off on average, or 30% of the peaks' spacing, which misses our bar of 15%. That matched different peaks of MgO, so after seeing the spectra we set the scale here on ZnO alone. On it the miss is 0.5 eV (15%) with a whole hole in either functional, which is no fresh test. Half a hole does as well on the oxides, but gives no separate first peak in the hydroxide. The heights weren't checked, and we found no measured spectrum of a film like these or of a defect.", "series": "O K edges: added H atoms in amorphous In–Zn oxide (In:Zn = 2:1)", "cell": {"name": "cell 3, site 109", "atoms_with_no_defect": "In48 Zn24 O96", "side_Å": 13.03, "film's_density_g/cm³": 6.48}, "charge": "+1", "hydrogen_is": "a hydroxyl", "atoms_within_4_Å_of_the_defect_or_described_below,_by_their_numbers_in_this_cell,_xyz_in_Å": "H 168: 0.00 0.00 0.00; O 132: -0.46 -0.44 0.74; O 84: 1.26 -0.22 -1.71; O 160: 0.64 2.18 0.16; Zn 70: -0.60 0.13 -2.34; In 38: 1.37 -0.71 2.15; Zn 65: -1.26 2.41 -0.47; In 43: -2.24 -1.76 0.18; In 2: 2.47 1.38 -0.50; In 24: -1.66 0.71 2.25; O 162: 2.13 -1.99 0.67; O 164: -2.04 -1.21 -1.94; O 109: 0.22 0.93 3.11; O 148: -1.86 1.63 -2.12; O 141: 2.74 0.91 1.66; In 13: 1.67 -2.31 -1.93; O 153: -3.50 -0.03 0.24; O 102: -2.16 2.48 1.25; O 163: -2.29 -1.25 2.53; In 25: 1.41 2.54 2.20; O 146: -1.13 -3.36 0.85; O 79: 0.52 -2.57 2.99", "O": "atom 132", "is": "a hydroxyl's O", "neighbours_(and_how_many_O_each_metal_has)": "In at 2.25 Å (5 O), In at 2.29 Å (6 O), In at 2.32 Å (6 O); H at 0.971 Å", "from_the_defect_Å": 0.97, "in_the_perfect_film": "In at 2.13 Å (5 O), In at 2.16 Å (6 O), In at 2.18 Å (6 O)", "moved_from_there_Å": 0.12, "initial-state_shift_in_r²SCAN_eV": 0.77, "of_which_the_change_from_the_perfect_film_eV": 1.6, "absorption_in_the_perfect_film": {"cross-section_in_Mb_at_every_0.5_eV_from_528_eV": {"r²SCAN, whole hole": "0.00 0.00 0.01 0.02 0.04 0.10 0.21 0.41 0.75 1.02 0.97 0.72 0.53 0.47 0.52 0.64 0.77 0.83 0.76 0.72 0.76 0.73 0.64 0.57 0.51 0.44 0.38 0.34 0.31 0.29 0.30 0.31 0.31 0.32 0.32 0.30 0.27 0.27 0.29 0.34 0.38", "r²SCAN, half a hole": "0.00 0.01 0.02 0.05 0.09 0.15 0.26 0.46 0.76 1.02 1.05 0.82 0.61 0.56 0.63 0.75 0.88 0.90 0.85 0.91 0.99 0.93 0.82 0.77 0.69 0.57 0.49 0.42 0.37 0.36 0.37 0.36 0.36 0.38 0.36 0.32 0.30 0.30 0.34 0.39 0.41", "LAK, whole hole": "0.00 0.00 0.01 0.02 0.05 0.10 0.21 0.40 0.72 0.97 0.94 0.72 0.54 0.47 0.52 0.64 0.76 0.82 0.72 0.69 0.73 0.71 0.63 0.56 0.49 0.42 0.37 0.33 0.31 0.30 0.30 0.31 0.31 0.32 0.32 0.29 0.26 0.26 0.29 0.33 0.38"}, "peaks_in_eV_(and_Mb)": {"r²SCAN, whole hole": "532.6 (1.04), 536.5 (0.83), 538.1 (0.76), 544.9 (0.32)", "r²SCAN, half a hole": "532.8 (1.07), 536.3 (0.91), 538.1 (0.99)", "LAK, whole hole": "532.7 (0.99), 536.4 (0.82), 538.1 (0.73)"}, "edge_eV": {"r²SCAN, whole hole": 531.13, "r²SCAN, half a hole": 530.97, "LAK, whole hole": 531.14}, "mean_energy_eV": {"r²SCAN, whole hole": 537.91, "r²SCAN, half a hole": 537.98, "LAK, whole hole": 537.93}}, "absorption_with_the_defect": {"cross-section_in_Mb_at_every_0.5_eV_from_528_eV": {"r²SCAN, whole hole": "0.00 0.00 0.00 0.00 0.00 0.00 0.00 0.01 0.02 0.07 0.16 0.32 0.60 1.01 1.21 1.12 0.90 0.72 0.73 0.91 1.02 1.03 0.96 0.79 0.62 0.59 0.58 0.52 0.49 0.46 0.45 0.49 0.52 0.45 0.36 0.31 0.28 0.28 0.29 0.29 0.29", "r²SCAN, half a hole": "0.00 0.00 0.00 0.00 0.00 0.00 0.01 0.02 0.04 0.09 0.16 0.29 0.53 0.79 0.95 0.96 0.81 0.65 0.67 0.83 0.99 1.12 1.18 1.09 0.98 0.91 0.79 0.70 0.65 0.58 0.58 0.65 0.66 0.56 0.46 0.40 0.38 0.36 0.34 0.31 0.32", "LAK, whole hole": "0.00 0.00 0.00 0.00 0.00 0.00 0.00 0.01 0.02 0.06 0.14 0.28 0.52 0.92 1.23 1.22 1.00 0.77 0.70 0.87 1.01 1.00 0.91 0.76 0.61 0.55 0.56 0.53 0.50 0.48 0.44 0.46 0.49 0.46 0.38 0.32 0.28 0.27 0.29 0.29 0.29"}, "peaks_in_eV_(and_Mb)": {"r²SCAN, whole hole": "535.0 (1.21), 538.3 (1.04), 543.9 (0.52)", "r²SCAN, half a hole": "535.3 (0.98), 539.0 (1.18), 543.8 (0.67)", "LAK, whole hole": "535.2 (1.27), 538.2 (1.02), 544.1 (0.49)"}, "edge_eV": {"r²SCAN, whole hole": 533.32, "r²SCAN, half a hole": 533.38, "LAK, whole hole": 533.42}, "mean_energy_eV": {"r²SCAN, whole hole": 539.13, "r²SCAN, half a hole": 539.69, "LAK, whole hole": 539.15}}, "change_from_the_perfect_film_eV": {"edge": {"r²SCAN, whole hole": 2.2, "r²SCAN, half a hole": 2.41, "LAK, whole hole": 2.27}, "mean energy": {"r²SCAN, whole hole": 1.22, "r²SCAN, half a hole": 1.71, "LAK, whole hole": 1.22}}, "run_times": ["r²SCAN ground state, with core levels and field gradients, in VASP, 2 runs (168 to 169 atoms): 669 to 779 s each on 16 vCPUs (Intel Xeon).", "r²SCAN single point with a core hole, and its absorption at that density, in VASP, 2 runs (168 to 169 atoms): 1,329 to 1,951 s each on 16 vCPUs (Intel Xeon).", "r²SCAN single point with half a core hole, and its absorption at that density, in VASP, 2 runs (168 to 169 atoms): 1,895 to 2,349 s each on 16 vCPUs (AMD EPYC, Intel Xeon).", "LAK single point with a core hole, and its absorption at that density, in VASP, 2 runs (168 to 169 atoms): 2,052 to 2,059 s each on 16 vCPUs (AMD EPYC, Intel Xeon).", "LAK ground state, with core levels and field gradients, in VASP, 2 runs (168 to 169 atoms): 573 to 617 s each on 16 vCPUs (AMD EPYC, Intel Xeon)."]}